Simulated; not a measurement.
{"formula": "C7H9FN2O2", "space_group": "P-1", "property": "orbital make-up of the electronic states", "method": {"name": "r²SCAN+rVV10, with Löwdin's projections of the states", "program": "our DFT code", "known_error": "In our tests on 61 crystals, our DFT code and VASP agreed within 0.05 eV on a centre and 1 point on a share nine times in ten, but another choice of orbitals often changes a share by 10 to 60% of itself, and typically moves a centre by 0.1 eV, or by 0.3 for an early metal's d and 0.7 for a metal's p."}, "notes": ["Our DFT code projects the states on free atoms' orbitals, made orthogonal by Löwdin's method, and our own script averages over energy, so counts and shares are approximate.", "A shell's centre is the mean energy of the middle 80% of its filled states, over all its element's atoms, and its marks are the means around their 10% and 90% points. Its count includes its share of the bonds, so a formally empty shell has one too.", "Energies are from the valence-band top, and states are counted down to −12 eV. A shell may have gaps between its marks, so its centre is a mean and needn't be a level. Weight in a distant band can pull a mark far out, and the centre too.", "The shares of the highest filled and the lowest empty state are means over any states that are degenerate with them. Those within 0.3 eV can differ, since a flatter band nearby can outweigh that state.", "The rest of the states lies in shells that aren't named, such as most elements' outer s, or in no orbital, as between the atoms.", "The remaining notes are on the crystal's structure and ground state.", "In a crystal of molecules, the gap in r²SCAN+rVV10 was typically 35 to 45% narrower than by G₀W₀ in our tests."], "caution": "Some of these results are doubtful; see the notes after them.", "values": {"filled_shells": {"C 2p": {"electrons_per_atom": 2.6, "centre_eV": -5.25, "lower_mark_eV": -9.5, "upper_mark_eV": -1.8}, "H 1s": {"electrons_per_atom": 0.7, "centre_eV": -5.24, "lower_mark_eV": -10.3, "upper_mark_eV": -2.6}, "O 2p": {"electrons_per_atom": 4.4, "centre_eV": -3.86, "lower_mark_eV": -7.7, "upper_mark_eV": -0.9}, "N 2p": {"electrons_per_atom": 3.7, "centre_eV": -4.9, "lower_mark_eV": -10.3, "upper_mark_eV": -1.1}, "F 2p": {"electrons_per_atom": 5.2, "centre_eV": -5.91, "lower_mark_eV": -9.0, "upper_mark_eV": -3.4}}, "shares_within_0.3_eV_of_the_valence_band_top_percent": {"C 2p": 46, "O 2p": 25, "N 2p": 16, "F 2p": 9, "H 1s": 2, "the rest": 1}, "shares_within_0.3_eV_of_the_conduction_band_bottom_percent": {"C 2p": 64, "N 2p": 15, "O 2p": 9, "H 1s": 3, "F 2p": 1, "the rest": 8}, "shares_of_the_highest_filled_state_percent": {"C 2p": 48, "O 2p": 21, "N 2p": 18, "F 2p": 10, "H 1s": 1, "the rest": 1}, "shares_of_the_lowest_empty_state_percent": {"C 2p": 63, "N 2p": 15, "O 2p": 9, "H 1s": 5, "F 2p": 1, "the rest": 8}}, "structure": {"cell": {"a": 4.343, "b": 8.171, "c": 10.638, "alpha": 91.07, "beta": 78.63, "gamma": 83.94}, "sites": [["C", "2i", 0.0455, 0.2245, 0.1893], ["C", "2i", 0.0738, 0.0751, 0.2441], ["C", "2i", 0.1074, 0.2748, 0.955], ["C", "2i", 0.1504, 0.9674, 0.6479], ["C", "2i", 0.268, 0.2647, 0.0708], ["C", "2i", 0.3298, 0.5738, 0.3499], ["C", "2i", 0.3952, 0.6933, 0.6598], ["H", "2i", 0.0403, 0.1549, 0.9309], ["H", "2i", 0.1048, 0.6372, 0.0246], ["H", "2i", 0.1323, 0.6404, 0.4158], ["H", "2i", 0.2658, 0.3148, 0.8715], ["H", "2i", 0.3505, 0.3831, 0.0888], ["H", "2i", 0.2762, 0.5676, 0.2542], ["H", "2i", 0.4745, 0.1729, 0.0514], ["H", "2i", 0.4395, 0.1395, 0.4752], ["H", "2i", 0.4542, 0.3685, 0.6522], ["O", "2i", 0.147, 0.1028, 0.5969], ["O", "2i", 0.3621, 0.4108, 0.3989], ["N", "2i", 0.1952, 0.6565, 0.7605], ["N", "2i", 0.3834, 0.8403, 0.6034], ["F", "2i", 0.3154, 0.9587, 0.1975]], "relaxed_in": "r²SCAN+rVV10", "starting_structure": "a measured one from the Crystallography Open Database"}, "ground_state": {"method": "r²SCAN+rVV10", "program": "our DFT code", "energy_above_hull_meV_per_atom": 249, "magnetic_order": "none"}, "notes_on_the_results": {"notes": ["What a shell has below the lowest energy that is counted, as in the 2s bands of N, O and F, is left out, so its count can be short. That limit may run through a band here, so the marks and centres of H 1s and N 2p may depend on it.", "The remaining notes are on the crystal's structure and ground state.", "Its volume ends 10% smaller than in the measured structure from which it began. The calculation leaves out thermal and zero-point expansion."]}, "run_times": {"this_property": ["Our DFT code, r²SCAN+rVV10 single point with density of states (42 atoms, 54 k-points, 546-point k-mesh for the density of states): 2.3 min on 16 vCPUs (Intel Xeon)."]}}